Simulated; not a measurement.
{"reaction": "Ti(NMe2)3(StBu) → Ti(NMe2)3 + StBu", "what": "Loss of StBu from (tert-butanethiolato)tris(dimethylamido)titanium as a radical, in the gas", "ligands": {"NMe2": "dimethylamido", "StBu": "tert-butanethiolato"}, "about": "Each species is calculated as one uncharged molecule in vacuum, in its lowest form found, whatever its form in a real solid, liquid or vapour. Molecules are chosen to fill series, and some have never been made.", "series": ["Loss of StBu from M(NMe2)3(StBu) as a radical, in the gas", "Loss of X from Ti(NMe2)3X as a radical, in the gas"], "method": {"program": "The DFT code, in Gaussian basis sets, with all electrons and scalar relativity (X2C).", "structures": "Shapes, conformers and spins were searched with the learned potential OrbMol-v2. The lowest few of each spin were then relaxed in PBE0-D3(BJ), which also gave the harmonic vibrations. That used x2c-TZVPPall on C and H, and the energies' basis on other atoms.", "energies": "Single points on those structures, each with a search for lower electronic states, in x2c-TZVPPall (quadruple zeta from K on) with added diffuse functions, and with no counterpoise correction. Open shells are unrestricted, and so is a singlet where that lowers it. Each species has the spin that is lowest in ωB97M-V, which is the main method. ωB97M(2) is a double hybrid. Its second-order term can fail badly for a partly filled d shell, above all in the first row.", "CCSD(T)": "On restricted Hartree–Fock orbitals, in x2c-TZVPPall, plus MP2's change on going to x2c-QZVPPall with added diffuse functions. Hf to Hg instead have cc-pwCVTZ-PP and cc-pwCVQZ-PP, with core potentials. The valence is correlated, with any shells just under it, and the rest is frozen. It isn't extrapolated to a complete basis.", "thermal_terms": "An ideal gas at 1 bar, of rigid rotors with PBE0-D3(BJ)'s unscaled harmonic vibrations. The entropy of modes under about 100 cm⁻¹ is damped by Grimme's formula. Only one conformer counts, so entropies and free energies of floppy molecules are rough. All the methods share these terms, and the spin–orbit shift.", "charges_and_bond_orders": "Intrinsic charges and spin populations come from the DFT code's own form of intrinsic atomic orbitals, and bond orders are Wiberg–Mayer indices in similar orbitals.", "spin_orbit_coupling": "Only degenerate radicals' first-order lowering is counted, from their PBE0 orbitals, or for a free atom from the DFT code's built-in PBE atom."}, "check_against_measurements": "This reaction counts as unchecked, as the check had too few cases like it. On 30 measured transition metals' bond enthalpies (nearly all to F, Cl or methyl, and none of them to Zr or Hf), ωB97M-V is off by a mean of 18 kJ/mol (4.8%), and passes the marks that were set beforehand.", "check_of_the_search": "Of 139 random reactions that were searched again, with 2.5 times the effort and other random starts, 0 of 263 species and 2 of 32 saddles came out over 4 kJ/mol lower. The largest fall in a barrier was 41 kJ/mol (13%). The reaction enthalpies moved by a mean of 0.1 kJ/mol (0.04%). That leaves out 1 whose repeat hadn't ended.", "doubts": ["Some of these results are doubtful; see the notes after them."], "products_less_reactants": {"enthalpy_at_298_K_kJ_per_mol": {"ωB97M-V": 319.7, "PBE0-D3(BJ)": 326.4, "r²SCAN-D4": 340.9, "ωB97M(2)": 347.7, "CCSD(T)": 350.6}, "agreement": "The 5 values agree on its sign. They span 31 kJ/mol, or 10% of ωB97M-V's.", "its_parts_kJ_per_mol": {"ωB97M-V electronic energy": 330.1, "spin–orbit shift": -2.2, "PBE0-D3(BJ) zero-point energy": -9.6, "heating to 298 K": 1.4}, "PBE0-D3(BJ)_entropy_at_298_K_J_per_mol_K": 193, "ωB97M-V_Gibbs_energy_at_1_bar_kJ_per_mol": {"298 K": 262, "500 K": 221, "700 K": 181}, "D3(BJ)_dispersion's_part_of_PBE0's_value_kJ_per_mol": 32.9}, "the_broken_bond_in_PBE0-D3(BJ)": {"ligand": "StBu", "distances_Å": {"Ti–S": 2.345}, "bond_order": 0.85, "relaxed_force_constant_N_per_m": 156, "ligand's_intrinsic_charge_e": -0.43, "ligand's_Bader_charge_e": -0.6, "electronic_energy_to_part_the_unrelaxed_fragments_kJ_per_mol": 367, "their_relaxation_afterwards_kJ_per_mol": {"the rest": -28, "the ligand": -2}}, "ceilings_on_the_rate": {"method": "A rough ceiling, as no path was searched: the equilibrium constant, times the rate at which the two products would rejoin if every collision of hard spheres 5 Å across did so, and at most kT/h. A barrier to rejoining, a change of spin or the need to line up makes the real rate lower, perhaps by powers of ten. It's the forward rate alone, in the high-pressure limit, so a small molecule at a reactor's pressure can be far slower, and a surface far faster. The rates aren't checked against measurements, and an error of 10 kJ/mol changes one 8-fold at 300 °C. The methods share their entropies, whose error can be tenfold too, and isn't in the spread.", "200 °C": {"log10_of_the_rate_per_s": {"ωB97M-V": -15.4, "PBE0-D3(BJ)": -16.1, "r²SCAN-D4": -17.7, "ωB97M(2)": -18.4, "CCSD(T)": -18.8}, "spread_across_methods_in_powers_of_ten": 3.4, "in_ωB97M-V": {"set_by": "the products' parting", "ΔH_kJ_per_mol": 318, "log10_of_the_prefactor_of_exp(−ΔH/RT)_per_s": 19.8}}, "300 °C": {"log10_of_the_rate_per_s": {"ωB97M-V": -9.2, "PBE0-D3(BJ)": -9.8, "r²SCAN-D4": -11.1, "ωB97M(2)": -11.7, "CCSD(T)": -12.0}, "spread_across_methods_in_powers_of_ten": 2.8, "in_ωB97M-V": {"set_by": "the products' parting", "ΔH_kJ_per_mol": 317, "log10_of_the_prefactor_of_exp(−ΔH/RT)_per_s": 19.7}}, "400 °C": {"log10_of_the_rate_per_s": {"ωB97M-V": -4.9, "PBE0-D3(BJ)": -5.4, "r²SCAN-D4": -6.5, "ωB97M(2)": -7.0, "CCSD(T)": -7.3}, "spread_across_methods_in_powers_of_ten": 2.4, "in_ωB97M-V": {"set_by": "the products' parting", "ΔH_kJ_per_mol": 315, "log10_of_the_prefactor_of_exp(−ΔH/RT)_per_s": 19.6}}}, "species": [{"species": "Ti(NMe2)3(StBu)", "name": "(tert-butanethiolato)tris(dimethylamido)titanium", "formula": "C10H27N3STi", "spin": "singlet", "starts_relaxed": {"by the learned potential": 40, "by DFT, until clearly higher": 2}, "in_PBE0-D3(BJ)": {"bonds_to_the_centre": [{"ligand": "NMe2", "count": 1, "distances_Å": {"Ti–N": 1.872}, "bond_order": 1.07, "relaxed_force_constant_N_per_m": 333, "ligand's_intrinsic_charge_e": -0.23}, {"ligand": "NMe2", "count": 2, "distances_Å": {"Ti–N": 1.892}, "bond_order": 1.0, "relaxed_force_constant_N_per_m": 307, "ligand's_intrinsic_charge_e": -0.29}, {"ligand": "StBu", "count": 1, "distances_Å": {"Ti–S": 2.345}, "bond_order": 0.85, "relaxed_force_constant_N_per_m": 156, "ligand's_intrinsic_charge_e": -0.43}], "angles_degrees": {"N–Ti–N": [108, 109, 110], "N–Ti–S": [100, 111, 117]}, "centre's_charge_e": {"intrinsic": 1.23, "Bader": 2.04}, "dipole_moment_D": 2.36, "highest_filled_level_eV": -5.93, "orbital_gap_eV": 5.03, "zero_point_energy_kJ_per_mol": 969.2, "entropy_at_298_K_J_per_mol_K": 655, "strongest_harmonic_infrared_bands_[cm⁻¹,km/mol]": [[990, 358], [1296, 136], [2976, 501], [2985, 136], [3014, 159]], "atoms_Å": "Ti 0.000 0.000 0.000; C -0.416 2.932 -0.604; N -0.321 1.820 0.300; C -0.376 2.201 1.691; H -0.361 2.588 -1.637; H -1.366 3.467 -0.475; H 0.393 3.655 -0.436; H 0.436 2.894 1.946; H -0.264 1.326 2.339; H -1.330 2.686 1.938; C -1.384 -2.472 0.510; N -1.407 -1.046 0.711; C -2.547 -0.622 1.480; H -0.520 -2.773 -0.089; H -2.284 -2.816 -0.020; H -1.333 -3.019 1.461; H -2.550 -1.073 2.482; H -2.555 0.462 1.594; H -3.487 -0.914 0.989; C 1.188 0.268 -2.590; N 0.089 -0.314 -1.857; C -0.772 -1.107 -2.691; H 0.829 0.943 -3.380; H 1.803 -0.506 -3.071; H 1.841 0.837 -1.925; H -1.605 -1.509 -2.114; H -1.191 -0.508 -3.512; H -0.230 -1.947 -3.148; C 4.272 -1.813 1.276; C 2.794 -1.929 0.925; C 2.648 -2.510 -0.473; C 2.092 -2.805 1.952; S 2.112 -0.215 0.997; H 4.795 -1.179 0.558; H 4.736 -2.804 1.265; H 4.404 -1.381 2.269; H 1.601 -2.595 -0.769; H 3.095 -3.509 -0.512; H 3.151 -1.879 -1.208; H 2.529 -3.809 1.951; H 1.028 -2.894 1.736; H 2.196 -2.384 2.953"}}, {"species": "Ti(NMe2)3", "name": "tris(dimethylamido)titanium", "formula": "C6H18N3Ti", "spin": "doublet", "⟨S²⟩_in_ωB97M-V": 0.754, "starts_relaxed": {"by the learned potential": 32, "by DFT, until clearly higher": 1}, "in_PBE0-D3(BJ)": {"bonds_to_the_centre": [{"ligand": "NMe2", "count": 3, "distances_Å": {"Ti–N": 1.912}, "bond_order": 0.94, "relaxed_force_constant_N_per_m": 294, "ligand's_intrinsic_charge_e": -0.37}], "angles_degrees": {"N–Ti–N": [120]}, "centre's_charge_e": {"intrinsic": 1.12, "Bader": 1.73}, "centre's_intrinsic_spin_population": 1.11, "dipole_moment_D": 0.0, "highest_filled_level_eV": -4.65, "orbital_gap_eV": 4.0, "zero_point_energy_kJ_per_mol": 640.9, "entropy_at_298_K_J_per_mol_K": 517, "strongest_harmonic_infrared_bands_[cm⁻¹,km/mol]": [[599, 210], [991, 456], [1292, 172], [2966, 762], [3002, 274]], "atoms_Å": "Ti 0.000 0.000 0.000; C 2.470 1.646 0.042; N 1.031 1.610 0.056; C 0.455 2.928 0.118; H 2.889 0.636 0.031; H 2.859 2.181 -0.837; H 2.869 2.151 0.934; H 0.750 3.463 1.033; H -0.637 2.882 0.096; H 0.770 3.545 -0.736; C -2.789 -0.985 0.243; N -1.807 -0.005 0.630; C -2.342 0.972 1.542; H -2.372 -1.697 -0.473; H -3.659 -0.514 -0.237; H -3.162 -1.555 1.107; H -2.731 0.500 2.455; H -1.574 1.685 1.849; H -3.170 1.542 1.092; C 1.922 -1.640 -1.560; N 0.781 -1.607 -0.683; C 0.298 -2.927 -0.370; H 1.687 -2.147 -2.507; H 2.773 -2.170 -1.108; H 2.254 -0.629 -1.811; H -0.545 -2.882 0.324; H -0.036 -3.466 -1.269; H 1.077 -3.539 0.106"}}, {"species": "StBu", "name": "tert-butanethiyl radical", "formula": "C4H9S", "smiles": "CC(C)(C)[S]", "spin": "doublet", "⟨S²⟩_in_ωB97M-V": 0.753}], "notes_on_the_results": {"doubts": ["ωB97M-V's reaction energy is 31 kJ/mol below CCSD(T)'s 361 (both electronic), so the main value is unsure."]}, "run_times": ["search over shapes, conformers and spins, with the learned potential OrbMol-v2, 3 runs (14 to 42 atoms): 17 to 624 s each on 4 vCPUs (AMD EPYC).", "PBE0-D3(BJ) relaxations and vibrations, in the DFT code, 2 runs (28 to 42 atoms): 239 to 1,059 s each on 16 vCPUs (AMD EPYC, Intel Xeon).", "single points in four functionals, with PBE0's charges and bond orders, in the DFT code, 2 runs (28 to 42 atoms): 211 to 348 s each on 16 vCPUs (AMD EPYC).", "PBE0-D3(BJ) relaxations and vibrations, in the DFT code (14 atoms): 130 s on 4 vCPUs (AMD EPYC).", "single points in four functionals, with PBE0's charges and bond orders, in the DFT code (14 atoms): 138 s on 4 vCPUs (AMD EPYC).", "CCSD(T) in a triple-zeta basis, and MP2 in a quadruple-zeta one, in the DFT code, 2 runs (28 to 42 atoms): 116 to 189 s each on one H200.", "CCSD(T) in a triple-zeta basis, and MP2 in a quadruple-zeta one, in the DFT code (14 atoms): 287 s on 16 vCPUs (AMD EPYC).", "PBE0-D3(BJ) single points of the two unrelaxed fragments, in the DFT code (28 atoms): 21 s on 16 vCPUs (AMD EPYC)."]}